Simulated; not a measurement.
{"formula": "SmN", "space_group": "Fm-3m", "property": "Bader charges", "method": {"name": "r²SCAN, with Bader's analysis of the density", "program": "our DFT code", "known_error": "In our tests on ten compounds of lanthanides with 4f in the core, our DFT code's charge on the lanthanide was 0.03 to 0.08 e higher than VASP's, and no other element's differed by more."}, "notes": ["A Bader charge is not an oxidation state: in a salt it's usually smaller, and in an alloy it also counts how the atoms share the space.", "Our own script averages the atoms' charges, and gives any maximum of the density on a bond between two like atoms of a non-metal or metalloid to those atoms.", "The remaining notes are on the crystal's structure and ground state.", "Sm is calculated as trivalent, with its 4f electrons held in the core, so their moment and levels are left out. Its PAW file is pslibrary's, regenerated with an added f projector that was set by agreement with VASP."], "caution": "The crystal's structure or ground state is in some doubt; see the notes after the results.", "values": {"mean_charges_e": {"Sm": 1.85, "N": -1.85}, "mean_basin_volumes_Å3": {"Sm": 16.2, "N": 16.0}}, "structure": {"cell": {"a": 5.054}, "sites": [["Sm", "4a", 0, 0, 0], ["N", "4b", 0.5, 0.5, 0.5]], "relaxed_in": "r²SCAN", "starting_structure": "a measured one from the Crystallography Open Database"}, "ground_state": {"method": "r²SCAN", "program": "our DFT code", "energy_above_hull_meV_per_atom": 0, "magnetic_order_without_4f_moments": "none"}, "notes_on_the_results": {"notes": ["The remaining notes are on the crystal's structure and ground state.", "In r²SCAN, a gap as narrow as this crystal's is often half the real one, or less."]}, "run_times": {"this_property": ["Our DFT code, r²SCAN single point with Bader charges (2 atoms, 11×11×11 k-mesh): 3 s on 4 vCPUs (AMD EPYC)."]}}